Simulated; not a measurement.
{"formula": "NaVS2", "space_group": "R-3m", "property": "plasma frequency and Fermi velocity", "method": {"name": "r²SCAN", "program": "The DFT code and BoltzTraP2 26.3.1", "known_error": "In our tests on 28 metals, its plasma frequencies missed the measured ones by 13% in the median and were mostly too high, most of all in the magnets Fe and FeSn, at 1.7 and 2.6 times the measured."}, "notes": ["BoltzTraP2 interpolated the bands from 2046 irreducible k-points. The sums over the Fermi surface are at 300 K, without spin–orbit coupling, averaged over magnetic domains. The plasma frequency is Drude's, unscreened. All electrons are taken to have one mean free path λ, which isn't calculated. Correlations that make electrons heavier are left out.", "These are the figures of the magnetic order that is given, and can change much with that order.", "The remaining notes are on the crystal's structure and ground state.", "Without a U, r²SCAN can turn an insulating sulfide or selenide with moments into a metal, as r²SCAN did GaV₄S₈ in our tests, though most such metals had no gap in HSE06 either.", "r²SCAN can give a metal moments that are too large, or that the real one lacks, and can choose the wrong order."], "caution": "Some of these results are doubtful; see the notes after them.", "structure": {"cell": {"a": 3.577, "c": 19.586}, "sites": [["Na", "3a", 0, 0, 0], ["V", "3b", 0, 0, 0.5], ["S", "6c", 0, 0, 0.2355]], "relaxed_in": "r²SCAN", "starting_structure": "a calculated one from the Materials Project"}, "values": {"plasma_frequency_eV": 1.07, "rms_fermi_velocity_1e5_m_per_s": 2.35, "resistivity_times_mean_free_path_1e-16_ohm_m2": 107, "lowest_plasma_frequency_eV": 0.56, "highest_plasma_frequency_eV": 1.25, "resistivity_times_mean_free_path_along_best_axis_1e-16_ohm_m2": 82.2, "resistivity_times_mean_free_path_along_worst_axis_1e-16_ohm_m2": 265, "spin_polarisation_of_current_percent": 100}, "ground_state": {"method": "r²SCAN", "program": "dft", "energy_above_hull_meV_per_atom": 0, "magnetic_order": "ferromagnetic", "kind_of_order_is_decided_in_this_method": false}, "notes_on_the_results": {"notes": ["The plasma frequency is 1.25 eV in the ab plane and 0.56 along c, with a root mean square of 1.07.", "The resistivity times λ is 82.2 × 10⁻¹⁶ Ω m² in the ab plane and 265 along c, with a harmonic mean of 107.", "The mean plasma frequency is 1.07 eV for the majority spin and 0.00 eV for the minority spin, which add in squares. In these sums the two spins have 0.14 and 0.00 states per eV and atom. With one relaxation time, the current's spin polarisation is 100%, in favour of the majority spin.", "In this method it has few carriers, whose number rests on a slight overlap of the bands, so these figures are only rough.", "The remaining notes are on the crystal's structure and ground state.", "The magnetic order is undecided, since the lowest states are too close to rank with confidence.", "A distortion to a lower symmetry strains the crystal by up to 1.5%, which is averaged out in the structure that is given."]}, "run_times": {"this_property": ["r²SCAN single point with band energies, 6 runs (4 atoms, 3,249 k-points, spin-polarised): from 17 s (bands at 280 k-points) to 35 s (bands at 860 k-points) on 16 vCPUs (AMD EPYC), summing to 2.6 min.", "BoltzTraP2, band interpolation and Boltzmann transport, 3 runs (4 atoms, 3 bands): from 4 s (280 irreducible k-points) to 17 s (2,046 irreducible k-points) on 4 vCPUs, summing to 26 s.", "Together these used 44 vCPU-minutes."]}}